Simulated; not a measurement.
{"formula": "Ba2Y2Bi2S", "space_group": "I4/mmm", "property": "optical response and colour of a metal", "method": {"name": "r²SCAN+rVV10", "program": "dft", "known_error": "In our tests on 21 metals, its reflectance near 633 nm missed the measured one by 4 percentage points in the median, but by 19 to 28 in copper, TiN and AuAl₂, and in an earlier test by 38 in VN."}, "notes": ["The spectrum is that of independent particles, without local fields or spin–orbit coupling. The free electrons' damping isn't calculated, but taken as 0.1 eV. The transitions between bands are smeared by 0.1 eV, and their lifetimes, which would smooth peaks and dips, are left out.", "A reflectance is a flat surface's at normal incidence, and the colour is that of its mirror reflection in daylight. They and ε are means over polarisations. The film is free-standing and has that mean ε, and the sunlight is AM1.5G. The sphere is far smaller than the wavelength, and a value for a range is a mean over photon energy.", "The lowest plasmon is taken as the first energy at which ε₁ rises through zero with an ε₂ under 2, or under 5 if that zero is sharp. The strongest peak of energy loss can lie far higher. Over 8 eV ε₁ often grazes zero, so the plasmon can be many eV wide, and another zero could have counted. Its energy hasn't been tested against measurement."], "structure": {"cell": {"a": 5.196, "c": 17.837}, "sites": [["Ba", "4e", 0, 0, 0.174], ["Y", "4c", 0, 0.5, 0], ["Bi", "4e", 0, 0, 0.378], ["S", "2a", 0, 0, 0]], "relaxed_in": "r²SCAN+rVV10", "starting_structure": "a calculated one from the Alexandria database"}, "values": {"unscreened_plasma_energy_of_free_electrons_eV": 2.42, "least_unscreened_plasma_energy_over_polarisations_eV": 1.77, "polarisation_of_plasmon_and_onset": "across c", "lowest_plasmon_eV": 10.54, "interband_onset_eV": null, "reflectance_percent": {"450 nm": 36, "550 nm": 35, "633 nm": 36, "650 nm": 35}, "permittivity_at_633_nm": {"ε1": 7.5, "ε2": 9.5}, "interband_ε2": {"0.5 eV": 30, "0.75 eV": 13, "1 eV": 8.1, "1.25 eV": 6.0, "1.5 eV": 5.1, "2 eV": 9.6, "3 eV": 9.0, "5 eV": 7.2}, "colour_CIELAB": {"L*": 66, "a*": 1, "b*": 0, "C*": 1}, "sunlight_absorbed_by_an_opaque_piece_percent": 63, "daylight_through_a_10_nm_film_percent": 42, "width_of_hyperbolic_range_eV": 0.0, "absorption_of_a_small_sphere_in_water_um2_per_um3": {"400 to 700 nm": 15, "700 to 1350 nm": 9.4}, "mean_interband_ε2_from_800_to_2500_nm": 11}, "ground_state": {"method": "r²SCAN+rVV10", "program": "dft", "energy_above_hull_meV_per_atom": 57, "magnetic_order": "none"}, "notes_on_the_results": {"notes": ["The free electrons' plasma energy is 2.42 eV (2.7 across c and 1.8 along c). The plasmon is given for light polarised across c, where the crystal conducts best. That polarisation's ε₁ first rises through zero at 1.27 eV, but with an ε₂ of 7.9 that is too damped to count as a plasmon. The lowest zero that is sharp, or has little loss, is the plasmon at 10.54 eV.", "Up to 8 eV, the mean ε₂ of the transitions between bands has a local peak of 9.9 at 4.0 eV. For light polarised across c, the ε₂ of the transitions between bands is already over 1 at 0.3 eV, the lowest energy that is looked at, so no onset is given. A clear window, in which it stays under 1 just above the plasmon, is looked for only where the plasmon lies under 5 eV.", "At 633 nm, depending on the polarisation, it reflects 34% across c and 39% along c, a contrast of 5 points.", "Between 0.5 and 5 eV, a small sphere of it in water absorbs with its most prominent peak at 1.01 eV, where its cross-section for each volume is 11 μm² per μm³ and ε is 0.35 + 4.7i for the polarisation that absorbs most. By 5 eV that cross-section has risen further, to 74. The sphere's plasmon needs ε₁ near −3.5 and a small ε₂.", "From 4.24 eV to 4.52 eV, ε₁ is negative for one polarisation and positive for another, and that is the widest of several such stretches. But to count as hyperbolic it has to be larger in size than ε₂ in both, and no such range is 0.05 eV wide. Within that stretch it comes nearest at 4.36 eV, where ε is 1.5 + 9.1i across c and −2.0 + 11i along c."]}, "run_times": {"this_property": ["r²SCAN+rVV10 single point with independent-particle optics (7 atoms, 243 k-points, 126 bands, k·p interpolation between the k-points): 51 s on 4 vCPUs (AMD EPYC)."]}}